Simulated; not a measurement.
{"formula": "PdZn2Al", "space_group": "P4/mmm", "property": "relaxed structure and formation energy", "method": {"name": "r²SCAN", "program": "dft", "known_error": "On alloys and other crystals with few anions or none in our tests, it missed measured formation enthalpies by 0.05 eV per atom and volumes by 1.5% on average. Its competing phases and elements may have used any of our builds. Put on one zero, their energies agreed within 0.13 meV per atom in nine of ten, but about one magnetic run in fifty ended in another state."}, "notes": ["A learned potential took the relaxation's first steps, and DFT finished it. No distortion of lower symmetry was looked for, except any that an order of spins or orbitals brings, so the crystal may be unstable against one.", "The hull is built from a list of measured and predicted phases of these elements, in the same method. Most of those were relaxed by a learned potential and then loosely by DFT, which in a few left the potential's cell as it was.", "In our tests the cohesive energies of 22 transition metals missed by 0.4 eV per atom on average, and a compound carries its elements' errors in proportion.", "The states at the Fermi level are averaged over about 0.1 eV.", "The formation energy is relative to fcc Pd (ferromagnetic in r²SCAN, unlike the real metal; the moments lower that metal by about 10 meV per Pd atom), hcp Zn and fcc Al.", "Our list of phases has no other structure of this formula, so none was compared."], "structure": {"cell": {"a": 3.777, "c": 3.949}, "sites": [["Pd", "1a", 0, 0, 0], ["Zn", "2e", 0, 0.5, 0.5], ["Al", "1c", 0.5, 0.5, 0]], "relaxed_in": "r²SCAN", "before_relaxation": {"source": "a calculated one from the Alexandria database", "space_group": "P4/mmm", "cell": {"a": 3.829, "c": 3.972}, "sites": [["Pd", "1a", 0, 0, 0], ["Zn", "2e", 0, 0.5, 0.5], ["Al", "1c", 0.5, 0.5, 0]]}}, "values": {"formation_energy_eV_per_atom": -0.398, "energy_above_hull_meV_per_atom": 78, "cohesive_energy_eV_per_atom": 3.06, "band_gap_eV": 0.0, "states_at_fermi_level_per_eV_per_atom": 0.21, "unenhanced_sommerfeld_coefficient_mJ_per_K2_per_mol_of_atoms": 0.5, "density_g_per_cm3": 7.79, "volume_Å3_per_atom": 14.09, "magnetic_order": "none", "dimensions_of_bonding": 3, "is_polar": false, "nearest_neighbours_Å": {"Pd–Al": 2.67, "Zn–Zn": 2.67}, "neighbours": {"Pd": "4 Al at 2.67 Å and 8 Zn at 2.73 Å [cuboctahedron]", "Zn": "4 Zn at 2.67 Å, 4 Pd at 2.73 Å and 4 Al at 2.73 Å [cuboctahedron]", "Al": "4 Pd at 2.67 Å and 8 Zn at 2.73 Å [cuboctahedron]"}, "shortest_distances_of_other_pairs_Å": {"Pd–Pd": 3.78, "Al–Al": 3.78}, "lowest_mixture_of_other_formulas": [{"formula": "Pd2Zn11", "space_group": "I-43m", "share_of_atoms": 0.542, "formation_energy_eV_per_atom": -0.261, "structure_is_by_analogy": true}, {"formula": "Pd2Al3", "space_group": "P-3m1", "share_of_atoms": 0.417, "formation_energy_eV_per_atom": -0.804, "structure_is_from": "the Materials Project"}, {"formula": "Zn", "share_of_atoms": 0.042}], "energy_above_that_mixture_meV_per_atom": 78}, "notes_on_the_results": {"notes": ["No lower state came from starting with parallel spins."]}, "run_times": {"relaxation_and_ground_state": ["The learned potential PET-MAD, first guess at the structure, which DFT may not use (4 atoms): 14 s on 4 vCPUs (Intel Xeon).", "r²SCAN single point, 4 runs (4 atoms): from 5 s (588 k-points, light settings) to 11 s (588 k-points, spin-polarised, light settings) on 4 vCPUs (Intel Xeon), summing to 29 s.", "r²SCAN relaxation (4 atoms, 640 k-points, 5 steps): 11 s on 4 vCPUs (Intel Xeon).", "r²SCAN relaxation (4 atoms, 3,564 k-points, 5 steps): 5 s on 16 vCPUs (AMD EPYC).", "r²SCAN single point with band energies (4 atoms, 768 k-points, bands at 322 k-points): 10 s on 4 vCPUs (Intel Xeon).", "Together these used 5.6 vCPU-minutes."]}}